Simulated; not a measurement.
{"material": "Ir(111) on LiTaO₃(11−20) (lithium niobate structure)", "family": "metal films on oxides and halides", "design": {"metal": "Ir(111)", "substrate": "LiTaO3(11-20)"}, "interface": "Ir(111) on LiTaO₃(11−20) (lithium niobate structure)", "metal_structure": "fcc", "model": "A clean film on a clean face, at 0 K. It is strained to a common cell with at least six of its atoms to a layer, and never to a smaller one or a multiple of that, even where the two lattices match, so it usually meets the face at many different sites. The work of adhesion is the work to part them, or twice the metal's surface energy if that is less. The contact angle follows from it by the Young–Dupré equation.", "method": "r²SCAN+rVV10 with PAW, in the DFT code. The learned potential PET-MAD searched for the face's reconstruction and the film's placing, and DFT relaxed the lowest that it found, with the ceramic's lower half held and the film's outer layers rigid. There is no dipole correction. The search had left different reconstructions on the slab's top and its underside, and the film was laid on each. The first is the top's, and the second is the underside's, copied to the top. The work is counted from the more stable interface, which is the first, to the lower of the two bare slabs and of the two free films. The structures, the distances and the work before the sides relax are that interface's. The ceramic's surface energy is that of a slab with the lower of those two reconstructions on both sides, by r²SCAN+rVV10, with its own PAW datasets and a smooth cutoff centred on 540 eV. The metal's surface energy is for the film's own strain, by r²SCAN+rVV10, with its own PAW datasets and a smooth cutoff centred on 570 eV. The crystal was strained in the plane as the film is, and its planes' spacing was relaxed. A slab of eight such planes, with one cell in the plane and so no room to reconstruct, was relaxed along its normal, and counted from that crystal. Left free, its planes had moved sideways by under 0.5 Å. With no strain that method gives 2.95 J/m², against 2.91 at 450 eV in the DFT code. Each material's crystal and the ceramic's surface energy were calculated once beforehand, and aren't among this design's timed runs. The crystals are from the DFT code.", "check_against_measurements": {"summary": "The work of adhesion was compared with published wetting, mostly read at second hand (Harding 1970, Ogino 1973, Li 1992, Gladkikh 2015, and others). Nearly all is of liquid drops, whose works were divided by 0.78, the median ratio of the liquids' measured tensions to the calculated surface energies. On 46 pairs, changes were 0.73 J/m² off, against 0.84 for predicting none, but changes of substrate alone were no better than predicting none, and Fe, Co and Ni on silica came out about 1 J/m² too low. So the least change is supported only for a change of metal. A single contact angle, fitted to all pairs, does better, at 0.60. Pairs that reacted in the laboratory were left out, though some are allowed here, such as Ti on MgO. The angle was not scored, and the height and the barrier are unchecked. Three pairs that were found later, on Y₂O₃ and BaTiO₃, were missed by 0.4 to 0.6 J/m², and leave those figures nearly as they are. Only 16 of the listed crystals were compared, so the rest are unchecked, as are films of Sb, Bi and compounds.", "properties": {"work of adhesion": {"bar": "missed, with an error in a change of 0.73 J/m² where at most 0.45 was allowed, and 73% of signs right where 80% were needed", "least_change_taken_as_resolved": "0.8 J/m²"}}, "failed": {"a work of adhesion's change between two substrates": "an error in a change of 0.68 J/m², against a bar of 0.45 and 0.60 for predicting no change"}}, "warnings": ["There is no Hubbard U, and no spin unless the metal is a magnet, so electrons that pass to the oxide's cations are poorly described."], "caution": "Some of these results are doubtful; see the notes after them.", "work_of_adhesion_J_per_m2": 1.32, "work_to_part_J_per_m2": 1.32, "work_to_part_before_sides_relax_J_per_m2": 2.69, "work_to_part_by_PET_MAD_J_per_m2": null, "given_back_as_sides_relax_J_per_m2": null, "contact_angle_degrees": 124, "metal_surface_energy_J_per_m2": 3.03, "ceramic_surface_energy_mean_of_both_faces_J_per_m2": 1.48, "first_layer_above_highest_ceramic_atom_angstrom": 1.64, "first_layer_to_nearest_ceramic_atom": {"Ir–O": {"least_angstrom": 2.0, "mean_angstrom": 2.54, "film_atoms": 18, "film_atoms_near_the_least": 10, "near_means_within_angstrom": 0.35}, "Ir–Li": {"least_angstrom": 2.88, "mean_angstrom": 3.34, "film_atoms": 18, "film_atoms_near_the_least": 9, "near_means_within_angstrom": 0.35}, "Ir–Ta": {"least_angstrom": 2.57, "mean_angstrom": 3.24, "film_atoms": 18, "film_atoms_near_the_least": 5, "near_means_within_angstrom": 0.35}}, "in_the_top_angstrom_of_a_cell_of_the_bare_face": "3 O, 2 Li and 1 Ta, for the reconstruction under the film", "area_angstrom2": 121.9, "film_principal_strains": [0.0616, 0.0025], "angle_as_laid_between_film_shortest_in_plane_bond_and_face_shortest_repeat_degrees": 0.0, "k_mesh": [5, 1, 1], "electron_barrier_with_HSE06_edges_eV": 2.06, "ceramic_HSE06_gap_on_its_mesh_eV": 5.5, "barrier_range_over_the_middle_atoms_eV": 0.91, "barrier_definition": "The bulk's HSE06 conduction edge, lined up on the electrostatic potential at the slab's middle atoms, less the slab's r²SCAN+rVV10 Fermi level. The range is the span of those atoms' line-ups. That span is between single sites of a thin, relaxed slab, and isn't the mean's error. In 173 test designs the innermost atoms alone moved the mean by at most about 0.25 eV.", "crystals": ["LiTaO₃ is indexed in R3c, with a = 5.116 Å, c = 13.763 Å, as DFT relaxed it. It started from the Crystallography Open Database's entry 2101846, which PET-MAD relaxed first."], "structure_relaxed_by_PET_MAD": {"cell_angstrom": [[0.481, 5.435, 0.0], [-22.438, 0.0, 0.0], [0.0, 0.0, 29.773]], "elements": ["O", "O", "O", "O", "O", "O", "O", "O", "O", "Li", "Li", "Li", "Li", "Li", "Li", "Ta", "Ta", "Ta", "Ta", "Ta", "Ta", "O", "O", "O", "O", "O", "O", "O", "O", "O", "O", "O", "O", "O", "O", "O", "O", "O", "O", "Li", "Li", "Li", "Li", "Li", "Li", "Ta", "Ta", "Ta", "Ta", "Ta", "Ta", "O", "O", "O", "O", "O", "O", "O", "O", "O", "O", "O", "O", "O", "O", "O", "O", "O", "O", "Li", "Li", "Li", "Li", "Li", "Li", "Ta", "Ta", "Ta", "Ta", "Ta", "Ta", "O", "O", "O", "O", "O", "O", "O", "O", "O", "O", "O", "O", "O", "O", "O", "O", "O", "O", "Li", "Li", "Li", "Li", "Li", "Li", "Ta", "Ta", "Ta", "Ta", "Ta", "Ta", "O", "O", "O", "O", "O", "O", "O", "O", "O", "Ir", "Ir", "Ir", "Ir", "Ir", "Ir", "Ir", "Ir", "Ir", "Ir", "Ir", "Ir", "Ir", "Ir", "Ir", "Ir", "Ir", "Ir", "Ir", "Ir", "Ir", "Ir", "Ir", "Ir", "Ir", "Ir", "Ir", "Ir", "Ir", "Ir", "Ir", "Ir", "Ir", "Ir", "Ir", "Ir", "Ir", "Ir", "Ir", "Ir", "Ir", "Ir", "Ir", "Ir", "Ir", "Ir", "Ir", "Ir", "Ir", "Ir", "Ir", "Ir", "Ir", "Ir", "Ir", "Ir", "Ir", "Ir", "Ir", "Ir", "Ir", "Ir", "Ir", "Ir", "Ir", "Ir", "Ir", "Ir", "Ir", "Ir", "Ir", "Ir"], "positions_angstrom": [[-5.466, 0.146, 5.868], [-12.945, 0.146, 5.868], [-20.424, 0.146, 5.868], [-0.092, 4.885, 6.548], [-7.571, 4.885, 6.548], [-15.05, 4.885, 6.548], [-7.205, 2.365, 6.185], [-14.685, 2.365, 6.185], [-22.164, 2.365, 6.185], [-21.18, 3.917, 5.5], [-6.221, 3.917, 5.5], [-13.7, 3.917, 5.5], [-3.553, 5.169, 7.16], [-11.033, 5.169, 7.16], [-18.512, 5.169, 7.16], [-0.966, 3.341, 7.436], [-8.445, 3.341, 7.436], [-15.924, 3.341, 7.436], [-6.665, 0.72, 7.097], [-14.144, 0.72, 7.097], [-21.624, 0.72, 7.097], [-2.742, 3.482, 7.128], [-10.221, 3.482, 7.128], [-17.7, 3.482, 7.128], [-5.316, 4.712, 8.332], [-12.796, 4.712, 8.332], [-20.275, 4.712, 8.332], [-0.912, 1.531, 8.319], [-8.391, 1.531, 8.319], [-15.87, 1.531, 8.319], [-0.644, 4.174, 9.078], [-8.123, 4.174, 9.078], [-15.602, 4.174, 9.078], [-5.748, 1.802, 8.541], [-13.227, 1.802, 8.541], [-20.706, 1.802, 8.541], [-3.409, 0.478, 9.152], [-10.888, 0.478, 9.152], [-18.368, 0.478, 9.152], [-4.297, 3.025, 8.436], [-11.776, 3.025, 8.436], [-19.255, 3.025, 8.436], [-22.118, 2.681, 9.97], [-7.16, 2.681, 9.97], [-14.639, 2.681, 9.97], [-5.335, 0.293, 9.916], [-12.814, 0.293, 9.916], [-20.294, 0.293, 9.916], [-1.669, 0.529, 9.919], [-9.148, 0.529, 9.919], [-16.628, 0.529, 9.919], [-7.137, 0.518, 10.551], [-14.617, 0.518, 10.551], [-22.096, 0.518, 10.551], [-1.796, 2.178, 10.812], [-9.275, 2.178, 10.812], [-16.754, 2.178, 10.812], [-4.454, 4.126, 10.872], [-11.9, 4.113, 10.819], [-19.439, 4.096, 10.832], [-4.682, 1.408, 11.486], [-12.138, 1.428, 11.462], [-19.61, 1.389, 11.466], [-1.539, 4.914, 11.538], [-9.025, 4.962, 11.545], [-16.504, 4.942, 11.531], [-6.89, 3.216, 11.861], [-14.367, 3.214, 11.81], [-21.862, 3.158, 11.84], [-22.051, 5.443, 12.416], [-7.085, 5.5, 12.459], [-14.655, 5.473, 12.429], [-3.162, 5.387, 12.479], [-10.664, 5.431, 12.434], [-18.132, 5.393, 12.442], [-1.334, 3.097, 12.502], [-8.837, 3.188, 12.48], [-16.308, 3.108, 12.492], [-5.053, 3.02, 12.395], [-12.553, 3.039, 12.35], [-20.023, 2.985, 12.39], [-3.172, 3.288, 13.069], [-10.656, 3.348, 13.054], [-18.141, 3.275, 13.056], [-5.384, 4.891, 13.399], [-12.837, 4.983, 13.206], [-20.304, 4.881, 13.276], [-1.0, 1.459, 13.496], [-8.422, 1.599, 13.474], [-15.897, 1.544, 13.46], [-0.718, 4.19, 14.048], [-8.202, 4.374, 14.06], [-15.667, 4.294, 14.038], [-5.376, 2.208, 14.161], [-12.966, 2.312, 14.124], [-20.465, 2.137, 14.105], [-3.436, 0.337, 14.476], [-10.907, 0.644, 14.353], [-18.358, 0.521, 14.403], [-3.479, 2.959, 14.981], [-11.027, 2.894, 14.927], [-18.431, 2.677, 14.886], [-22.205, 2.724, 14.964], [-7.353, 2.87, 15.048], [-14.895, 2.715, 14.966], [-5.35, 0.369, 14.924], [-12.842, 0.393, 14.756], [-20.248, 0.228, 14.869], [-1.609, 0.364, 15.171], [-9.126, 0.582, 15.105], [-16.594, 0.364, 15.242], [-7.125, 0.881, 15.649], [-14.591, 0.647, 15.604], [-22.075, 0.406, 15.623], [-1.888, 2.182, 15.75], [-9.356, 2.448, 15.716], [-16.766, 2.244, 15.708], [-4.643, 4.2, 16.036], [-11.898, 4.339, 15.772], [-19.369, 4.056, 15.742], [-31.623, 5.724, 17.703], [-26.499, 5.577, 17.676], [-28.944, 6.926, 17.725], [-31.822, 2.988, 17.695], [-21.624, 5.344, 17.72], [-24.053, 6.908, 17.666], [-26.988, 2.853, 17.734], [-29.384, 4.22, 17.83], [-16.666, 4.947, 17.639], [-19.092, 6.501, 17.773], [-21.846, 2.616, 17.837], [-24.084, 4.174, 17.704], [-11.719, 4.565, 17.767], [-14.046, 6.134, 17.734], [-16.928, 2.269, 17.735], [-19.301, 3.792, 17.746], [-12.044, 1.852, 17.796], [-14.362, 3.426, 17.827], [-30.928, 4.352, 19.91], [-25.84, 4.12, 19.92], [-28.243, 5.576, 19.923], [-30.646, 7.075, 19.908], [-20.903, 3.87, 19.91], [-23.32, 5.361, 19.884], [-25.72, 6.851, 19.816], [-28.569, 2.847, 19.901], [-16.01, 3.504, 19.921], [-18.319, 5.052, 19.908], [-20.697, 6.562, 19.938], [-23.539, 2.628, 19.938], [-10.994, 3.187, 19.906], [-13.364, 4.714, 19.922], [-15.757, 6.219, 19.895], [-18.538, 2.35, 19.891], [-10.802, 5.901, 19.922], [-13.65, 1.988, 19.926], [-30.131, 2.994, 22.059], [-25.171, 2.692, 22.059], [-27.531, 4.202, 22.059], [-29.89, 5.712, 22.059], [-20.212, 2.39, 22.059], [-22.571, 3.9, 22.059], [-24.93, 5.41, 22.059], [-27.29, 6.92, 22.059], [-15.252, 2.088, 22.059], [-17.612, 3.598, 22.059], [-19.971, 5.108, 22.059], [-22.33, 6.618, 22.059], [-10.293, 1.786, 22.059], [-12.652, 3.296, 22.059], [-15.012, 4.806, 22.059], [-17.371, 6.316, 22.059], [-10.052, 4.504, 22.059], [-12.412, 6.014, 22.059], [-31.543, 5.812, 24.273], [-26.584, 5.51, 24.273], [-28.943, 7.02, 24.273], [-31.784, 3.095, 24.273], [-21.624, 5.208, 24.273], [-23.984, 6.718, 24.273], [-26.824, 2.793, 24.273], [-29.184, 4.303, 24.273], [-16.665, 4.907, 24.273], [-19.024, 6.416, 24.273], [-21.865, 2.491, 24.273], [-24.224, 4.001, 24.273], [-11.705, 4.605, 24.273], [-14.065, 6.114, 24.273], [-16.906, 2.189, 24.273], [-19.265, 3.699, 24.273], [-11.946, 1.887, 24.273], [-14.305, 3.397, 24.273]]}, "structure_relaxed_by_DFT": {"cell_angstrom": [[0.481, 5.435, 0.0], [-22.438, 0.0, 0.0], [0.0, 0.0, 29.773]], "elements": ["O", "O", "O", "O", "O", "O", "O", "O", "O", "Li", "Li", "Li", "Li", "Li", "Li", "Ta", "Ta", "Ta", "Ta", "Ta", "Ta", "O", "O", "O", "O", "O", "O", "O", "O", "O", "O", "O", "O", "O", "O", "O", "O", "O", "O", "Li", "Li", "Li", "Li", "Li", "Li", "Ta", "Ta", "Ta", "Ta", "Ta", "Ta", "O", "O", "O", "O", "O", "O", "O", "O", "O", "O", "O", "O", "O", "O", "O", "O", "O", "O", "Li", "Li", "Li", "Li", "Li", "Li", "Ta", "Ta", "Ta", "Ta", "Ta", "Ta", "O", "O", "O", "O", "O", "O", "O", "O", "O", "O", "O", "O", "O", "O", "O", "O", "O", "O", "Li", "Li", "Li", "Li", "Li", "Li", "Ta", "Ta", "Ta", "Ta", "Ta", "Ta", "O", "O", "O", "O", "O", "O", "O", "O", "O", "Ir", "Ir", "Ir", "Ir", "Ir", "Ir", "Ir", "Ir", "Ir", "Ir", "Ir", "Ir", "Ir", "Ir", "Ir", "Ir", "Ir", "Ir", "Ir", "Ir", "Ir", "Ir", "Ir", "Ir", "Ir", "Ir", "Ir", "Ir", "Ir", "Ir", "Ir", "Ir", "Ir", "Ir", "Ir", "Ir", "Ir", "Ir", "Ir", "Ir", "Ir", "Ir", "Ir", "Ir", "Ir", "Ir", "Ir", "Ir", "Ir", "Ir", "Ir", "Ir", "Ir", "Ir", "Ir", "Ir", "Ir", "Ir", "Ir", "Ir", "Ir", "Ir", "Ir", "Ir", "Ir", "Ir", "Ir", "Ir", "Ir", "Ir", "Ir", "Ir"], "positions_angstrom": [[-5.466, 0.146, 5.868], [-12.945, 0.146, 5.868], [-20.424, 0.146, 5.868], [-0.092, 4.885, 6.548], [-7.571, 4.885, 6.548], [-15.05, 4.885, 6.548], [-7.205, 2.365, 6.185], [-14.685, 2.365, 6.185], [-22.164, 2.365, 6.185], [-21.18, 3.917, 5.5], [-6.221, 3.917, 5.5], [-13.7, 3.917, 5.5], [-3.553, 5.169, 7.16], [-11.033, 5.169, 7.16], [-18.512, 5.169, 7.16], [-0.966, 3.341, 7.436], [-8.445, 3.341, 7.436], [-15.924, 3.341, 7.436], [-6.665, 0.72, 7.097], [-14.144, 0.72, 7.097], [-21.624, 0.72, 7.097], [-2.742, 3.482, 7.128], [-10.221, 3.482, 7.128], [-17.7, 3.482, 7.128], [-5.316, 4.712, 8.332], [-12.796, 4.712, 8.332], [-20.275, 4.712, 8.332], [-0.912, 1.531, 8.319], [-8.391, 1.531, 8.319], [-15.87, 1.531, 8.319], [-0.644, 4.174, 9.078], [-8.123, 4.174, 9.078], [-15.602, 4.174, 9.078], [-5.748, 1.802, 8.541], [-13.227, 1.802, 8.541], [-20.706, 1.802, 8.541], [-3.409, 0.478, 9.152], [-10.888, 0.478, 9.152], [-18.368, 0.478, 9.152], [-4.297, 3.025, 8.436], [-11.776, 3.025, 8.436], [-19.255, 3.025, 8.436], [-22.118, 2.681, 9.97], [-7.16, 2.681, 9.97], [-14.639, 2.681, 9.97], [-5.335, 0.293, 9.916], [-12.814, 0.293, 9.916], [-20.294, 0.293, 9.916], [-1.669, 0.529, 9.919], [-9.148, 0.529, 9.919], [-16.628, 0.529, 9.919], [-7.137, 0.518, 10.551], [-14.617, 0.518, 10.551], [-22.096, 0.518, 10.551], [-1.796, 2.178, 10.812], [-9.275, 2.178, 10.812], [-16.754, 2.178, 10.812], [-4.445, 4.108, 10.838], [-11.893, 4.111, 10.801], [-19.433, 4.103, 10.833], [-4.685, 1.395, 11.485], [-12.148, 1.438, 11.45], [-19.62, 1.402, 11.448], [-1.534, 4.919, 11.524], [-9.028, 4.977, 11.538], [-16.514, 4.947, 11.529], [-6.884, 3.231, 11.836], [-14.368, 3.241, 11.793], [-21.868, 3.173, 11.83], [-22.044, 5.426, 12.435], [-7.108, 5.507, 12.48], [-14.629, 5.46, 12.429], [-3.139, 5.378, 12.462], [-10.666, 5.456, 12.448], [-18.183, 5.382, 12.437], [-1.333, 3.062, 12.495], [-8.836, 3.193, 12.478], [-16.314, 3.106, 12.481], [-5.051, 3.028, 12.372], [-12.56, 3.054, 12.348], [-20.037, 2.99, 12.406], [-3.176, 3.298, 13.044], [-10.656, 3.354, 13.039], [-18.138, 3.252, 13.05], [-5.387, 4.882, 13.379], [-12.811, 4.993, 13.217], [-20.292, 4.856, 13.3], [-1.005, 1.445, 13.462], [-8.384, 1.629, 13.457], [-15.88, 1.535, 13.418], [-0.718, 4.157, 14.047], [-8.198, 4.42, 14.029], [-15.651, 4.27, 14.024], [-5.357, 2.212, 14.142], [-12.98, 2.307, 14.093], [-20.469, 2.086, 14.075], [-3.444, 0.286, 14.423], [-10.899, 0.684, 14.351], [-18.366, 0.484, 14.375], [-3.467, 2.973, 14.95], [-11.021, 2.849, 14.896], [-18.46, 2.573, 14.85], [-22.283, 2.592, 14.898], [-7.399, 2.883, 15.006], [-14.909, 2.67, 14.938], [-5.345, 0.384, 14.885], [-12.826, 0.405, 14.781], [-20.248, 0.199, 14.928], [-1.65, 0.267, 15.198], [-9.128, 0.598, 15.128], [-16.612, 0.333, 15.197], [-7.111, 0.903, 15.618], [-14.612, 0.638, 15.562], [-22.117, 0.402, 15.564], [-1.93, 2.098, 15.707], [-9.309, 2.504, 15.645], [-16.776, 2.214, 15.656], [-4.641, 4.215, 16.024], [-11.889, 4.293, 15.709], [-19.369, 3.962, 15.673], [-31.636, 5.669, 17.609], [-26.444, 5.579, 17.604], [-28.935, 6.914, 17.659], [-31.816, 2.961, 17.626], [-21.566, 5.336, 17.645], [-24.037, 6.96, 17.661], [-26.965, 2.846, 17.681], [-29.384, 4.206, 17.739], [-16.649, 4.926, 17.599], [-19.064, 6.491, 17.672], [-21.825, 2.606, 17.746], [-24.034, 4.189, 17.591], [-11.718, 4.544, 17.69], [-14.043, 6.124, 17.666], [-16.9, 2.248, 17.66], [-19.258, 3.768, 17.665], [-12.042, 1.833, 17.705], [-14.342, 3.406, 17.742], [-30.895, 4.318, 19.831], [-25.806, 4.095, 19.817], [-28.198, 5.556, 19.814], [-30.618, 7.054, 19.818], [-20.875, 3.855, 19.826], [-23.261, 5.356, 19.802], [-25.702, 6.838, 19.758], [-28.562, 2.834, 19.812], [-15.992, 3.483, 19.832], [-18.308, 5.024, 19.815], [-20.656, 6.541, 19.83], [-23.48, 2.62, 19.847], [-10.971, 3.158, 19.812], [-13.328, 4.698, 19.831], [-15.718, 6.219, 19.807], [-18.504, 2.329, 19.8], [-10.791, 5.877, 19.828], [-13.635, 1.964, 19.831], [-30.098, 2.974, 21.964], [-25.138, 2.672, 21.964], [-27.498, 4.181, 21.964], [-29.857, 5.691, 21.964], [-20.179, 2.37, 21.964], [-22.538, 3.879, 21.964], [-24.898, 5.389, 21.964], [-27.257, 6.899, 21.964], [-15.22, 2.068, 21.964], [-17.579, 3.577, 21.964], [-19.938, 5.087, 21.964], [-22.298, 6.597, 21.964], [-10.26, 1.766, 21.964], [-12.62, 3.275, 21.964], [-14.979, 4.785, 21.964], [-17.338, 6.295, 21.964], [-10.019, 4.483, 21.964], [-12.379, 5.993, 21.964], [-31.51, 5.792, 24.177], [-26.551, 5.49, 24.177], [-28.91, 6.999, 24.177], [-31.751, 3.074, 24.177], [-21.592, 5.188, 24.177], [-23.951, 6.697, 24.177], [-26.792, 2.772, 24.177], [-29.151, 4.282, 24.177], [-16.632, 4.886, 24.177], [-18.992, 6.396, 24.177], [-21.832, 2.47, 24.177], [-24.192, 3.98, 24.177], [-11.673, 4.584, 24.177], [-14.032, 6.094, 24.177], [-16.873, 2.168, 24.177], [-19.232, 3.678, 24.177], [-11.913, 1.866, 24.177], [-14.273, 3.376, 24.177]]}, "notes_on_the_results": {"warnings": ["The film lies on a reconstruction that, when bare, is 0.20 J/m² above the other. The work to part assumes that the face has time to rebuild as it's bared, and would be 1.52 J/m² if it hadn't. A film that is laid cold may stay on the lower reconstruction, where it takes 0.66 J/m² to part.", "The face's reconstructions come from short searches, so the film or the bare face may prefer yet another.", "To fit the cell, the film's area is enlarged by over 5%. The metal's surface energy is that strained film's. The comparison with measurements used unstrained ones, so it doesn't test this one.", "The work to part, the contact angle and any cap on the work of adhesion are the strained film's too. A thick film or a drop would shed the strain, and its values would need a less strained cell."], "why_null": "work_to_part_by_PET_MAD_J_per_m2 and given_back_as_sides_relax_J_per_m2 weren't calculated for the slabs that give the work to part."}, "run_times": ["search of a film's placings with PET-MAD (192 atoms): 294 s on 16 vCPUs (AMD EPYC).", "r²SCAN+rVV10 relaxation of a slab, 6 runs (72 to 192 atoms): 60 to 1,401 s each on 16 vCPUs (AMD EPYC, Intel Xeon).", "r²SCAN+rVV10 single point of a bare slab, 2 runs (120 atoms): 55 to 112 s each on 16 vCPUs (AMD EPYC, Intel Xeon).", "r²SCAN+rVV10 single point of a bare film in the DFT code, 2 runs (72 atoms): 52 to 86 s each on 16 vCPUs (AMD EPYC, Intel Xeon).", "r²SCAN+rVV10 single point of a joined cell (192 atoms): 123 s on 16 vCPUs (AMD EPYC).", "r²SCAN+rVV10 single point of a crystal (10 atoms): 6 s on 16 vCPUs (Intel Xeon).", "HSE06 single point of a crystal (10 atoms): 11 s on 16 vCPUs (AMD EPYC).", "search of a film's placings with PET-MAD (192 atoms): 344 s on 16 vCPUs (AMD EPYC).", "r²SCAN+rVV10 relaxation of a joined cell (192 atoms): 843 s on 32 vCPUs (Intel Xeon).", "r²SCAN+rVV10 relaxation of a bare slab, 2 runs (120 atoms): 508 to 679 s each on 16 vCPUs (AMD EPYC, Intel Xeon).", "r²SCAN+rVV10 relaxation of a bare film in the DFT code, 2 runs (72 atoms): 185 to 480 s each on 16 vCPUs (AMD EPYC, Intel Xeon).", "r²SCAN+rVV10 single point of a joined cell (192 atoms): 114 s on 32 vCPUs (Intel Xeon).", "r²SCAN+rVV10 relaxation of a metal's crystal and slab, 4 runs (8 atoms): 35 to 111 s each on 16 vCPUs (AMD EPYC, Intel Xeon)."]}